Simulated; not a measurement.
{"material": "amorphous SiO₂/largely crystalline HfO₂ with an oxide layer of 75% Pm and 25% Pb", "family": "dipole layers between amorphous silica and largely crystalline hafnia", "design": {"dopant": "Pm", "codopant": "Pb", "share": 25}, "added_cations_1e14_per_cm2": {"Pb": 1.81, "Pm": 5.44}, "method": "Learned potentials made this structure. NEP89 quenched the two films, and PET-MAD relaxed them, and then, with every mass set to 25 u, melted the middle of the stack at 5000 K, held it at 3200 K for 4.5 ps, cooled it to 1400 K in 9 ps and then to 100 K, and relaxed it. r²SCAN in our DFT code at 500 eV (PAW, Γ point, dipole correction) then relaxed it for up to 12 steps, towards 0.12 eV/Å. Atoms tagged 0 stayed where the potentials put them, and those tagged 2 moved as one body. The undoped stacks' and crystalline oxides' values were calculated beforehand in our DFT code, with the same PAW files. A threshold shift is the vacuum step of a blank, which is the same stack with a layer of HfO₂, less this stack's. The learned potential is poor for open 4f shells, so it melted La in place of Pm, and only the DFT relaxation tells the two apart. There Pm is trivalent, with its 4f electrons held in the core, so their levels are left out of the gap.", "check_against_measurements": "This method missed its check: for six elements, differences between mean shifts were 0.32 V off, where 0.25 was allowed and predicting no change gives 0.44. That supports a large change's direction, and not its size. The other quantities are unchecked. No measured shift was compared for Pb. No measured shift was compared for Pm.", "limits": "There is no silicon channel, gate metal or fixed charge, and the layer was put at the interface by hand. The potentials have no explicit long-range electrostatics. PET-MAD's energies favour large dipoles more than r²SCAN's do, so it probably exaggerates differences between layers. The slab's free faces can set its gap. The melt's height is fixed by an assumed volume for each oxide, which the added thickness mostly repeats.", "note": "This is one small glass. Its step scatters from glass to glass by 0.6 to 1.2 V, depending on the layer, so only the mean of many is a prediction. A state's shares are as our DFT code divides it among the atoms, and another division would give other shares.", "caution": "Some of these results are doubtful; see the notes after them.", "zero_of_the_shifts": "The blank only adds HfO₂ to HfO₂, which should shift nothing, yet its vacuum step lies 0.26 ± 0.05 V from that of the stack with no layer, for an unknown cause. So the zero of these shifts is unsure by about that much, and those from the blank were mostly more negative than the measured ones.", "threshold_shift_of_all_cells_V": {"mean": -0.621, "standard_error": 0.069, "cells": 128, "mean_from_the_stack_with_no_layer": -0.356}, "r2SCAN": {"vacuum_step_hafnia_less_silica_eV": -1.312, "slab_gap_eV": 3.766, "highest_filled_state_shares": {"O": 0.96, "Si": 0.0, "Hf": 0.04, "Pb": 0.0, "Pm": 0.0}, "lowest_empty_state_shares": {"O": 0.46, "Si": 0.02, "Hf": 0.15, "Pb": 0.2, "Pm": 0.18}, "threshold_shift_V": -0.281, "largest_force_left_eV_per_angstrom": 0.265, "dopants": {"Pb": {"effective_coordination_number": 3.01, "oxygen_bond_angstrom": 2.344, "share_of_its_oxygens_on_Si": 0.83, "share_of_its_oxygens_on_Hf": 0.17}, "Pm": {"effective_coordination_number": 5.58, "oxygen_bond_angstrom": 2.399, "share_of_its_oxygens_on_Si": 0.26, "share_of_its_oxygens_on_Hf": 0.74}}, "Si_O_Si_bridges": 43, "oxygens_on_one_Si": 10, "O_O_bonds": 0}, "structure_from_the_learned_potentials": {"cell_angstrom": [10.5, 10.5, 29.0], "elements": "O O O Si O Si O Si O O O Si Si O Si O Si O O Si O O O Si Si O O O Si Si O Si O Si O Si O Si O Si O O Si O Si O O O O Si O O O O O O O O O O Si O Si O Si O O O O O Si O O O O O Hf O Hf Hf Hf Hf O O O O Hf O O Hf O O Hf O O Hf O O Hf O O O Hf O O O O Hf O Hf Hf O O O Hf O Hf O Hf O Hf O O Hf O O O O O O O O O O Hf Hf O Hf O Hf O O Hf O O O Pb O Pm O O Pm O Pm O Pm O Pm Pb O O O Pm", "tags": "0001011001011100000101101101110001101010100110110100101011000011010100011111211122112121222222122211211121212212221112121112222121121121221221121111111111111111111", "positions_angstrom": [[5.747, 2.725, 7.39], [1.735, 3.892, 5.421], [0.318, 4.396, 7.568], [6.59, 2.732, 8.77], [6.294, 5.914, 7.25], [6.071, 1.96, 11.581], [4.77, 1.116, 12.06], [0.259, 4.372, 5.94], [9.318, 0.576, 5.16], [6.267, 5.362, 13.88], [5.131, 6.697, 5.154], [2.236, 8.607, 13.667], [0.76, 4.888, 9.05], [1.827, 3.991, 9.831], [8.843, 1.992, 5.82], [10.344, 5.91, 5.537], [7.461, 5.685, 8.352], [9.013, 8.357, 5.8], [1.593, 8.544, 7.524], [6.826, 8.152, 10.216], [6.5, 4.325, 5.199], [5.523, 8.846, 9.57], [9.623, 6.886, 11.763], [5.953, 2.95, 5.801], [1.525, 7.966, 9.04], [6.589, 7.909, 11.779], [3.918, 0.04, 8.387], [9.875, 4.975, 9.947], [9.605, 5.276, 11.504], [4.177, 8.939, 8.73], [9.634, 3.344, 5.33], [9.035, 6.769, 6.002], [1.346, 0.962, 8.192], [4.436, 0.275, 13.442], [7.393, 1.0, 11.402], [6.416, 5.857, 5.621], [0.398, 8.533, 10.062], [2.049, 9.017, 6.041], [7.267, 1.258, 8.865], [10.226, 0.905, 8.223], [7.166, 6.675, 9.599], [4.352, 7.884, 7.493], [3.193, 3.701, 6.149], [1.362, 6.386, 8.908], [7.291, 4.268, 13.247], [0.735, 9.336, 5.184], [2.969, 8.386, 9.67], [5.772, 10.044, 13.98], [9.304, 1.963, 7.389], [8.087, 0.433, 10.015], [8.743, 6.346, 7.574], [9.842, 10.011, 7.496], [8.325, 3.712, 14.382], [4.4, 3.028, 5.236], [3.091, 7.368, 14.348], [3.531, 5.275, 6.63], [5.767, 2.791, 10.202], [6.326, 3.007, 12.807], [7.236, 1.981, 5.485], [2.794, 10.474, 6.149], [9.833, 9.723, 5.896], [7.792, 6.409, 5.046], [10.486, 8.289, 11.626], [9.618, 9.385, 12.376], [3.943, 6.858, 6.257], [9.647, 0.869, 9.754], [7.516, 4.09, 8.669], [3.221, 9.74, 13.077], [2.828, 7.73, 5.443], [3.059, 2.506, 7.272], [2.815, 0.906, 7.501], [7.956, 9.32, 9.946], [3.377, 4.271, 13.241], [5.491, 2.543, 19.867], [0.919, 7.827, 17.962], [0.423, 2.629, 18.144], [0.521, 5.67, 23.523], [2.906, 2.029, 17.787], [1.026, 1.487, 16.591], [0.423, 6.896, 19.822], [2.272, 8.334, 22.419], [7.52, 5.671, 23.523], [6.623, 7.963, 15.593], [6.322, 5.484, 19.463], [7.521, 6.923, 21.94], [7.265, 10.143, 17.748], [9.27, 8.334, 22.422], [9.387, 0.281, 19.446], [7.518, 4.199, 22.136], [5.767, 3.083, 22.425], [0.519, 9.449, 22.136], [9.269, 4.523, 23.951], [7.522, 0.418, 23.529], [7.518, 1.672, 21.948], [1.868, 5.643, 16.368], [0.52, 0.417, 23.53], [5.775, 9.771, 23.951], [2.27, 4.52, 23.953], [2.622, 9.344, 18.862], [2.118, 0.317, 20.163], [7.523, 9.452, 22.132], [9.163, 5.683, 19.948], [9.494, 4.136, 18.797], [8.118, 7.185, 17.832], [5.765, 1.715, 23.902], [6.215, 8.488, 20.244], [2.268, 6.963, 23.891], [0.404, 1.436, 19.908], [5.77, 6.966, 23.893], [4.019, 5.67, 23.521], [2.122, 7.591, 16.285], [4.017, 4.197, 22.133], [9.268, 9.769, 23.954], [9.272, 1.713, 23.902], [5.931, 3.968, 18.422], [2.125, 8.025, 20.259], [2.163, 4.045, 17.724], [2.267, 1.71, 23.904], [7.568, 6.337, 16.115], [5.767, 4.525, 23.947], [3.635, 1.676, 19.706], [6.568, 4.567, 16.522], [4.1, 4.368, 17.653], [2.268, 3.08, 22.428], [0.52, 6.922, 21.938], [4.02, 6.923, 21.938], [2.272, 9.768, 23.949], [9.332, 8.183, 20.153], [9.272, 6.964, 23.895], [9.591, 1.392, 16.106], [7.787, 2.997, 18.276], [0.52, 1.67, 21.946], [2.18, 2.957, 20.235], [6.236, 1.936, 16.068], [9.268, 3.082, 22.427], [8.006, 2.774, 16.229], [4.017, 1.671, 21.946], [5.773, 8.334, 22.419], [9.518, 2.892, 20.354], [4.022, 0.418, 23.529], [4.025, 9.45, 22.135], [0.916, 5.133, 18.912], [7.499, 7.035, 19.808], [0.52, 4.197, 22.136], [1.338, 9.001, 14.996], [8.116, 4.771, 11.949], [1.943, 3.057, 11.786], [4.391, 10.421, 18.909], [6.969, 0.306, 19.892], [9.059, 6.717, 14.878], [3.568, 8.491, 17.205], [7.748, 8.604, 13.5], [1.384, 7.995, 12.444], [4.472, 3.395, 15.123], [1.189, 10.37, 17.729], [9.379, 9.352, 17.657], [9.301, 4.5, 16.75], [0.107, 4.936, 14.805], [4.35, 6.164, 12.627], [1.707, 3.197, 15.8], [3.864, 1.217, 14.638], [0.197, 4.534, 12.458], [5.458, 10.01, 16.416]]}, "structure_after_r2SCAN": {"cell_angstrom": [10.5, 10.5, 29.0], "elements": "O O O Si O Si O Si O O O Si Si O Si O Si O O Si O O O Si Si O O O Si Si O Si O Si O Si O Si O Si O O Si O Si O O O O Si O O O O O O O O O O Si O Si O Si O O O O O Si O O O O O Hf O Hf Hf Hf Hf O O O O Hf O O Hf O O Hf O O Hf O O Hf O O O Hf O O O O Hf O Hf Hf O O O Hf O Hf O Hf O Hf O O Hf O O O O O O O O O O Hf Hf O Hf O Hf O O Hf O O O Pb O Pm O O Pm O Pm O Pm O Pm Pb O O O Pm", "tags": "0001011001011100000101101101110001101010100110110100101011000011010100011111211122112121222222122211211121212212221112121112222121121121221221121111111111111111111", "positions_angstrom": [[5.747, 2.725, 7.39], [1.735, 3.892, 5.421], [0.318, 4.396, 7.568], [6.591, 2.735, 8.782], [6.294, 5.914, 7.25], [6.192, 2.054, 11.653], [4.897, 1.291, 12.265], [0.259, 4.372, 5.94], [9.318, 0.576, 5.16], [6.87, 5.585, 13.705], [5.131, 6.697, 5.154], [2.424, 8.599, 13.404], [0.923, 4.875, 8.994], [1.999, 3.942, 9.72], [8.843, 1.992, 5.82], [10.344, 5.91, 5.537], [7.461, 5.685, 8.352], [9.013, 8.357, 5.8], [1.593, 8.544, 7.524], [6.833, 8.182, 10.17], [6.5, 4.325, 5.199], [5.582, 8.902, 9.474], [9.609, 6.93, 11.686], [5.953, 2.95, 5.801], [1.586, 7.95, 9.025], [6.505, 7.931, 11.708], [3.918, 0.04, 8.387], [10.075, 5.033, 9.893], [9.838, 5.321, 11.445], [4.195, 8.953, 8.714], [9.634, 3.344, 5.33], [9.035, 6.769, 6.002], [1.346, 0.962, 8.192], [4.499, 0.195, 13.44], [7.461, 1.061, 11.412], [6.416, 5.857, 5.621], [0.401, 8.508, 9.978], [2.049, 9.017, 6.041], [7.262, 1.256, 8.871], [10.226, 0.905, 8.223], [7.165, 6.691, 9.583], [4.352, 7.884, 7.493], [3.193, 3.701, 6.149], [1.552, 6.364, 8.862], [7.696, 4.284, 13.17], [0.735, 9.336, 5.184], [3.006, 8.411, 9.677], [5.796, 9.911, 13.96], [9.304, 1.963, 7.389], [8.103, 0.455, 10.027], [8.743, 6.346, 7.574], [9.842, 10.011, 7.496], [8.819, 3.604, 14.128], [4.4, 3.028, 5.236], [3.374, 7.364, 13.936], [3.531, 5.275, 6.63], [5.809, 2.819, 10.247], [6.542, 3.128, 12.842], [7.236, 1.981, 5.485], [2.794, 10.474, 6.149], [9.833, 9.723, 5.896], [7.792, 6.409, 5.046], [10.516, 8.316, 11.552], [9.656, 9.383, 12.348], [3.943, 6.858, 6.257], [9.658, 0.881, 9.752], [7.516, 4.09, 8.669], [3.313, 9.791, 12.775], [2.828, 7.73, 5.443], [3.059, 2.506, 7.272], [2.815, 0.906, 7.501], [7.983, 9.34, 9.964], [3.774, 4.158, 13.164], [6.297, 2.629, 19.494], [1.595, 7.986, 17.594], [1.16, 2.705, 17.734], [1.317, 5.807, 23.056], [3.664, 2.026, 17.313], [1.965, 1.428, 16.025], [1.14, 7.0, 19.396], [3.068, 8.471, 21.952], [8.316, 5.808, 23.056], [7.218, 7.949, 15.486], [7.092, 5.72, 18.797], [8.318, 7.06, 21.473], [8.117, 10.418, 17.285], [10.066, 8.471, 21.955], [10.123, 0.351, 19.095], [8.315, 4.336, 21.669], [6.563, 3.22, 21.959], [1.316, 9.586, 21.669], [10.065, 4.66, 23.484], [8.318, 0.555, 23.062], [8.314, 1.809, 21.481], [2.471, 5.703, 16.121], [1.316, 0.554, 23.063], [6.571, 9.908, 23.484], [3.066, 4.658, 23.486], [3.361, 9.462, 18.476], [2.962, 0.443, 19.81], [8.319, 9.588, 21.665], [9.869, 5.773, 19.518], [10.208, 4.181, 18.409], [9.031, 7.417, 17.428], [6.561, 1.852, 23.435], [7.051, 8.699, 19.752], [3.064, 7.1, 23.424], [1.184, 1.482, 19.415], [6.566, 7.103, 23.426], [4.815, 5.807, 23.055], [2.781, 7.611, 15.981], [4.813, 4.334, 21.666], [10.064, 9.906, 23.487], [10.068, 1.85, 23.435], [6.649, 4.059, 18.017], [2.898, 8.115, 19.816], [2.82, 4.042, 17.485], [3.064, 1.848, 23.437], [8.25, 6.302, 15.946], [6.564, 4.662, 23.481], [4.451, 1.749, 19.279], [7.243, 4.467, 16.147], [4.793, 4.32, 17.238], [3.064, 3.217, 21.961], [1.316, 7.059, 21.471], [4.816, 7.06, 21.471], [3.069, 9.905, 23.482], [10.108, 8.3, 19.769], [10.069, 7.101, 23.428], [10.415, 1.381, 15.742], [8.474, 2.964, 17.926], [1.316, 1.807, 21.479], [3.032, 3.127, 19.682], [6.786, 1.844, 15.679], [10.064, 3.219, 21.96], [8.62, 2.597, 15.916], [4.813, 1.808, 21.479], [6.569, 8.471, 21.952], [10.29, 2.931, 19.922], [4.818, 0.555, 23.062], [4.821, 9.587, 21.668], [1.595, 5.215, 18.569], [8.303, 7.209, 19.342], [1.316, 4.334, 21.669], [1.721, 9.002, 14.843], [8.422, 4.613, 11.766], [2.19, 3.095, 11.705], [5.186, 10.507, 18.451], [7.848, 0.484, 19.455], [9.549, 6.63, 14.54], [4.258, 8.552, 16.832], [7.95, 8.201, 13.324], [1.435, 7.999, 12.301], [4.875, 3.182, 14.99], [1.856, 10.56, 17.513], [10.178, 9.559, 17.216], [9.869, 4.56, 16.411], [0.721, 4.961, 14.651], [4.721, 6.013, 12.393], [2.359, 3.316, 15.516], [3.756, 1.033, 14.679], [0.559, 4.751, 12.357], [6.19, 9.943, 16.264]]}, "notes_on_the_results": {"known_limit": "Where our DFT code holds a lanthanide's 4f shell in the core, it uses pslibrary's PAW files with an added f projector. That projector was set by agreement with VASP, so a repeat in VASP isn't wholly independent. "}, "run_times": ["melt and quench of 2 cells with the learned potential PET-MAD, 64 runs (163 atoms): 2,333 to 4,987 s each on 4 vCPUs (AMD EPYC, Intel Xeon).", "r²SCAN relaxation in our DFT code, 128 runs (163 atoms): 156 to 1,598 s each on 16 vCPUs (AMD EPYC, Intel Xeon).", "HSE06 single point in our DFT code, 4 runs (163 atoms): 1,265 to 1,348 s each on 16 vCPUs (AMD EPYC, Intel Xeon)."]}